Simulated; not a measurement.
{"formula": "La5Pd2Au2", "space_group": "Cmce", "property": "Mössbauer parameters", "of": {"nucleus": "197Au"}, "method": {"name": "r²SCAN", "program": "dft", "known_error": "Those of linear gold(I) were 11 to 38% too small, and those of square-planar gold(III) up to 1.9 mm/s off, most of all where the measured one is near zero."}, "notes": ["Spin–orbit coupling is left out, which can move the gradients at and beside Au. In our tests it moved some heavy elements' by next to nothing, and Bi's in Bi₂Se₃ by over half.", "The line was fitted to shifts from −1.47 to +2.45 mm/s, so one outside that range may be further off."], "structure": {"cell": {"a": 16.347, "b": 7.707, "c": 7.999}, "sites": [["La", "4a", 0, 0, 0], ["La", "16g", 0.1364, 0.1695, 0.3297], ["Pd", "8f", 0, 0.128, 0.6284], ["Au", "8d", 0.2082, 0, 0]], "relaxed_in": "r²SCAN", "starting_structure": "a calculated one from the Alexandria database"}, "values": {"sites": {"Au": {"isomer_shift_mm_per_s": null, "quadrupole_splitting_mm_per_s": -2.17, "Vzz_1e21_V_per_m2": -19.1, "asymmetry": 0.66, "Vzz_axis": "along a (towards a neighbouring La)"}}}, "ground_state": {"method": "r²SCAN", "program": "dft", "energy_above_hull_meV_per_atom": 55, "magnetic_order": "none"}, "notes_on_the_results": {"notes": ["The parameters are for atoms at rest. Velocities are for the γ ray of 77.3 keV. The splitting has the sign of eQVzz, for the ground level's tabulated quadrupole moment Q of +547 mb (Stone, IAEA, INDC(NDS)-0833, 2021).", "At Au the isomer shift comes out as +7.72 mm/s.", "By Löwdin's projections in the DFT code, Au's d orbitals hold 9.56 electrons, and dxy + dx²−y² − (dxz + dyz)/2 − dz² is +0.02, with z along the axis of Vzz. These counts move charge from anions to cations, so they compare only between sites with like neighbours, and to about 0.03 electron. A positive imbalance makes Vzz more positive, but uneven p orbitals, which aren't counted, often outweigh it.", "The isomer shift is against a source in Pt, from the density at the nucleus by a straight line that is fitted to the measured shifts of 12 sites. It misses those by nearly a fifth of their range, so the shift isn't given as a value."]}, "run_times": {"this_property": ["r²SCAN single point with electric field gradients (18 atoms, 420 k-points): 2.7 min on 4 vCPUs (Intel Xeon).", "r²SCAN single point with electric field gradients on a coarser k-mesh as a check (18 atoms, 200 k-points): 94 s on 4 vCPUs (Intel Xeon).", "r²SCAN single point (18 atoms, 200 k-points): 43 s on 16 vCPUs (Intel Xeon).", "Together these used 29 vCPU-minutes."]}}